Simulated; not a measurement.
{"formula": "AgAu2", "space_group": "Immm", "property": "orbital make-up of the electronic states", "method": {"name": "r²SCAN, with Löwdin's projections of the states", "program": "our DFT code", "known_error": "In our tests on 61 crystals, our DFT code and VASP agreed within 0.05 eV on a centre and 1 point on a share nine times in ten, but another choice of orbitals often changes a share by 10 to 60% of itself, and typically moves a centre by 0.1 eV, or by 0.3 for an early metal's d and 0.7 for a metal's p."}, "notes": ["Our DFT code projects the states on free atoms' orbitals, made orthogonal by Löwdin's method, and our own script averages over energy, so counts and shares are approximate.", "A shell's centre is the mean energy of the middle 80% of its filled states, over all its element's atoms, and its marks are the means around their 10% and 90% points. Its count includes its share of the bonds, so a formally empty shell has one too.", "Energies are from the Fermi level, and states are counted down to −12 eV. A shell may have gaps between its marks, so its centre is a mean and needn't be a level. Weight in a distant band can pull a mark far out, and the centre too.", "Densities of states are of both spins, and are converged to about 5%, except beside narrow peaks and in dips. Those at the Fermi level are averaged over about 0.1 eV, so beside a steep edge they take in its tail.", "These states are calculated without spin–orbit coupling, which would split Au 5d."], "caution": "Some of these results are doubtful; see the notes after them.", "values": {"filled_shells": {"Ag 4d": {"electrons_per_atom": 9.9, "centre_eV": -4.59, "lower_mark_eV": -6.2, "upper_mark_eV": -2.9}, "Au 5d": {"electrons_per_atom": 9.8, "centre_eV": -4.26, "lower_mark_eV": -6.2, "upper_mark_eV": -2.5}}, "states_at_the_fermi_level_per_eV_per_atom": 0.25, "mean_states_per_eV_per_atom_in_ranges_from_the_fermi_level": {"−1.5 to 0 eV": 0.25, "−0.3 to 0 eV": 0.26, "0 to 0.3 eV": 0.24, "0 to 1.5 eV": 0.25}, "shares_at_the_fermi_level_percent": {"Au 5d": 19, "Ag 4d": 6, "the rest": 75}, "states_at_the_fermi_level_per_eV_per_atom_of_its_element": {"Ag 4d": 0.048, "Au 5d": 0.072}}, "structure": {"cell": {"a": 2.885, "b": 4.16, "c": 8.716}, "sites": [["Ag", "2a", 0, 0, 0], ["Au", "4i", 0, 0, 0.3339]], "relaxed_in": "r²SCAN", "starting_structure": "a calculated one from the Alexandria database"}, "ground_state": {"method": "r²SCAN", "program": "our DFT code", "energy_above_hull_meV_per_atom": 4, "magnetic_order": "none"}, "notes_on_the_results": {"notes": ["Within 1.5 eV of the Fermi level the density of states, per eV and atom and averaged over about 0.1 eV, is highest (0.28) at −0.30 eV. Within 1.5 eV of the Fermi level it is lowest (0.24) at −1.35 eV.", "The rest of the states lies in shells that aren't named, such as most elements' outer s, or in no orbital, as between the atoms. At the Fermi level it is so large that the named shells are a poor description. Most metals' empty p shells aren't projected on, so their neighbours' counts and shares take in part of that weight."]}, "run_times": {"this_property": ["Our DFT code, r²SCAN single point with density of states (3 atoms, 13×13×13 k-mesh, 24×24×24 k-mesh for the density of states): 15 s on 16 vCPUs (AMD EPYC)."]}}